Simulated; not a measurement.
{"formula": "ZnInGaSe3S", "space_group": "P1", "property": "electronic permittivity and Born charges", "method": {"name": "HSE06 perturbation theory, with the ions held, on the structure from r²SCAN+rVV10", "program": "dft", "known_error": "In our tests of HSE06 on 19 crystals without moments, the electronic permittivity was typically 2% from the measured one, and at worst 35% too low."}, "notes": ["The indices and the reflectance, at normal incidence, hold well below the gap and above the vibrations, and the polarisability is by Clausius and Mossotti's relation. A single permittivity is a mean over directions, and the single index and the reflectance follow from the mean electronic permittivity. The principal indices are listed lowest first, and the birefringence is their spread.", "Tensors have x along a and y in the plane of a and b, and a Born tensor is that of the atom at its site's listed position, with a row for each direction of the field. An element's sites are numbered in the structure's order.", "The structure's stability wasn't tested in HSE06.", "The remaining notes are on the crystal's structure and ground state.", "The gap in r²SCAN+rVV10 is typically 20 to 30% too narrow, by our tests."], "caution": "Some of these results are doubtful; see the notes after them.", "values": {"electronic_permittivity": 6.12, "refractive_index": 2.47, "principal_refractive_indices": [2.462, 2.472, 2.489], "birefringence": 0.027, "reflectance_below_the_gap": 0.18, "electronic_polarisability_Å3_per_formula_unit": 26.0, "electronic_permittivity_tensor": [[6.09, 0.03, 0.04], [0.03, 6.11, 0.02], [0.04, 0.02, 6.17]], "born_charges_e": [{"site": "Zn", "mean": 2.08, "tensor": [[2.18, -0.33, -0.01], [0.36, 2.12, 0.01], [-0.04, 0.04, 1.95]]}, {"site": "In", "mean": 2.85, "tensor": [[2.85, 0.5, 0.02], [-0.44, 2.92, -0.02], [0.04, -0.05, 2.78]]}, {"site": "Ga", "mean": 2.61, "tensor": [[2.43, -0.26, -0.01], [0.23, 2.43, -0.01], [-0.03, -0.05, 2.98]]}, {"site": "Se1", "mean": -1.81, "tensor": [[-1.86, -0.33, 0.48], [-0.4, -1.73, -0.38], [0.44, -0.38, -1.84]]}, {"site": "Se2", "mean": -1.79, "tensor": [[-1.69, 0.36, 0.39], [0.31, -1.83, 0.36], [0.48, 0.48, -1.84]]}, {"site": "Se3", "mean": -1.8, "tensor": [[-1.86, -0.34, -0.45], [-0.39, -1.73, 0.51], [-0.45, 0.48, -1.82]]}, {"site": "S", "mean": -2.14, "tensor": [[-2.04, 0.39, -0.41], [0.33, -2.18, -0.48], [-0.45, -0.53, -2.21]]}]}, "structure": {"cell": {"a": 5.647, "b": 5.648, "c": 6.715, "alpha": 65.14, "beta": 65.15, "gamma": 89.31}, "sites": [["Zn", "1a", 0, 0, 0], ["In", "1a", 0.5076, 0.4884, 0.004], ["Ga", "1a", 0.7571, 0.2443, 0.5103], ["Se", "1a", 0.1151, 0.0817, 0.2824], ["Se", "1a", 0.3762, 0.8862, 0.725], ["Se", "1a", 0.6166, 0.6255, 0.2828], ["S", "1a", 0.8935, 0.3619, 0.739]], "relaxed_in": "r²SCAN+rVV10", "starting_structure": "a calculated one from the Open Quantum Materials Database"}, "ground_state": {"method": "r²SCAN+rVV10", "program": "dft", "energy_above_hull_meV_per_atom": 12, "magnetic_order": "none"}, "notes_on_the_results": {"notes": ["Those differ slightly, which adds to the error of any difference between the runs, and can by itself fail a check.", "The field's k-mesh was a little too coarse. So HSE06's response is corrected by two thirds of the change that r²SCAN shows from that mesh to a converged one, since HSE06's electronic permittivity changed by about that share in our tests. Uncorrected, the mean electronic permittivity is 5.95."]}, "run_times": {"this_property": ["HSE06 single point (7 atoms, 36 k-points): 15 s on 16 vCPUs (AMD EPYC).", "HSE06 DFPT permittivity and Born charges with their ground state (7 atoms, 36 k-points): 8.9 min on 16 vCPUs (AMD EPYC).", "r²SCAN DFPT permittivity and Born charges with their ground state (7 atoms, 36 k-points): 45 s on 16 vCPUs (AMD EPYC).", "r²SCAN DFPT permittivity and Born charges with their ground state (7 atoms, 100 k-points, further k-points of its own for the field's response): 54 s on 16 vCPUs (AMD EPYC).", "Together these used 2.9 vCPU-hours."]}}